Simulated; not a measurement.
{"formula": "Sc3PtGe3", "space_group": "C2/m", "property": "electric field gradients and quadrupole couplings", "method": {"name": "r²SCAN", "program": "dft", "known_error": "These runs use's own PAW data, which differ from the ground state's."}, "notes": ["The gradients are for atoms at rest. Vzz is the tensor's principal value of largest size. A coupling is the size of eQVzz/h, for the isotope's tabulated quadrupole moment Q (Stone, IAEA, INDC(NDS)-0833, 2021). A site's number counts its element's sites in the structure's order.", "Spin–orbit coupling is left out, which can move the gradients at and beside Pt. In our tests it moved some heavy elements' by next to nothing, and Bi's in Bi₂Se₃ by over half.", "We haven't compared a gradient at Pt with measurement, so the known error doesn't cover it."], "caution": "Some of these results are doubtful; see the notes after them.", "structure": {"cell": {"a": 10.073, "b": 4.1, "c": 13.253, "beta": 109.1}, "sites": [["Sc", "4i", 0.0245, 0, 0.3748], ["Sc", "4i", 0.1016, 0, 0.9249], ["Sc", "4i", 0.2343, 0, 0.2257], ["Pt", "4i", 0.2607, 0, 0.6142], ["Ge", "4i", 0.3701, 0, 0.4578], ["Ge", "4i", 0.3751, 0, 0.9254], ["Ge", "4i", 0.4841, 0, 0.773]], "relaxed_in": "r²SCAN", "starting_structure": "a calculated one from the Alexandria database"}, "values": {"sites": {"Sc1": {"Vzz_1e21_V_per_m2": 1.92, "asymmetry": 0.59, "isotope": "45Sc", "quadrupole_coupling_size_MHz": 10.2, "highest_NQR_line_MHz": 2.11}, "Sc2": {"Vzz_1e21_V_per_m2": 0.93, "asymmetry": 0.62, "isotope": "45Sc", "quadrupole_coupling_size_MHz": 4.96, "highest_NQR_line_MHz": 1.02}, "Sc3": {"Vzz_1e21_V_per_m2": -0.94, "asymmetry": 0.78, "isotope": "45Sc", "quadrupole_coupling_size_MHz": 4.97, "highest_NQR_line_MHz": 0.996}, "Pt": {"Vzz_1e21_V_per_m2": 18.9, "asymmetry": 0.22, "Vzz_axis": "at 83° to its shortest bond (to Ge)"}, "Ge1": {"Vzz_1e21_V_per_m2": 6.89, "asymmetry": 0.86, "isotope": "73Ge", "quadrupole_coupling_size_MHz": 32.7, "highest_NQR_line_MHz": 5.1}, "Ge2": {"Vzz_1e21_V_per_m2": -7.83, "asymmetry": 0.26, "isotope": "73Ge", "quadrupole_coupling_size_MHz": 37.1, "highest_NQR_line_MHz": 6.15}, "Ge3": {"Vzz_1e21_V_per_m2": 6.88, "asymmetry": 0.74, "isotope": "73Ge", "quadrupole_coupling_size_MHz": 32.6, "highest_NQR_line_MHz": 5.19}}}, "ground_state": {"method": "r²SCAN", "program": "dft", "energy_above_hull_meV_per_atom": 20, "magnetic_order": "none"}, "notes_on_the_results": {"notes": ["By Löwdin's projections in the DFT code, Pt's d orbitals hold 8.99 electrons, and dxy + dx²−y² − (dxz + dyz)/2 − dz² is −0.04, with z along the axis of Vzz. These counts move charge from anions to cations, so they compare only between sites with like neighbours, and to about 0.03 electron. A positive imbalance makes Vzz more positive, but uneven p orbitals, which aren't counted, often outweigh it.", "The gradient at Pt is what is left of large parts that cancel.", "At Sc1, Sc2, Sc3, Ge1, Ge2 and Ge3, a coarser mesh of k-points may change the gradient by up to a quarter, or by 0.04 × 10²¹ V/m² where it is small.", "Where the asymmetry is near 1, Vzz's sign and axis say little."]}, "run_times": {"this_property": ["r²SCAN single point with electric field gradients (14 atoms, 800 k-points): 96 s on 16 vCPUs (Intel Xeon).", "r²SCAN single point with electric field gradients on a coarser k-mesh as a check (14 atoms, 400 k-points): 2.6 min on 4 vCPUs (Intel Xeon).", "r²SCAN single point (14 atoms, 400 k-points): 30 s on 16 vCPUs (AMD EPYC).", "Together these used 44 vCPU-minutes."]}}